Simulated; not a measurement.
{"material": "ScCu2Si2", "structure_type": "ThCr2Si2 type", "space_group": "I4/mmm (139)", "method": "Plane-wave PAW DFT, on a perfect, fully ordered crystal. r²SCAN, PBEsol and RPBE each relaxed it at 0 K within its space group, and searched its primitive cell for a lower electronic or magnetic state. Each keeps its own lattice. The main method is r²SCAN, whose lattice and moments any further method takes, with no such search. Spin–orbit coupling is left out unless it's named. The linearised Boltzmann equation was solved with harmonic phonons and their couplings from density-functional perturbation theory. It leaves out thermal expansion, anharmonicity, defects, and scattering by other electrons or by spins. A mean resistivity is that of the mean conductivity. A mean free path is the Fermi surface's ρλ over the resistivity, unless it's weighted by the current.", "lab_check": "This method missed its lab check. At room temperature the main method differed from the measured phonon-limited resistivities of 10 compounds by a factor of 1.6 on average (7 too low). Studies of one compound can differ by 70%. It differed from 16 less certain values, most of which include defects' resistance, by a factor of 1.9 on average (15 too low).", "conventional_cell_by_method": {"r²SCAN": {"a_A": 3.8024, "c_A": 10.0161}, "PBEsol": {"a_A": 3.7751, "c_A": 9.998}, "RPBE": {"a_A": 3.8601, "c_A": 10.1801}}, "primitive_cell_in_r²SCAN": {"vectors_A": [[-1.9012, 1.9012, 5.008], [1.9012, -1.9012, 5.008], [1.9012, 1.9012, -5.008]], "fractional_sites": [["Sc", 0.0, 0.0, 0.0], ["Si", 0.6136, 0.6136, 0.0], ["Si", 0.3864, 0.3864, 0.0], ["Cu", 0.75, 0.25, 0.5], ["Cu", 0.25, 0.75, 0.5]]}, "by_method": {"r²SCAN": {"resistivity_uohm_cm": {"295 K": {"along a": 9.29, "along c": 10.5, "mean": 9.66}, "373 K": {"along a": 12.2, "along c": 13.8, "mean": 12.7}, "673 K": {"along a": 23.5, "along c": 26.0, "mean": 24.2}}, "at_295_K": {"mean_free_path_nm": {"along a": 19.7, "along c": 17.7}, "current_weighted_mean_free_path_nm": {"along a": 20.9, "along c": 17.9}}, "on_the_0_K_Fermi_surface": {"electron_phonon_coupling": 0.173, "transport_coupling": {"along a": 0.193, "along c": 0.174}, "log_mean_phonon_meV": 23.3, "squared_plasma_energy_eV2": {"along a": 22.1, "along c": 17.6}}}, "PBEsol": {"resistivity_uohm_cm": {"295 K": {"along a": 9.11, "along c": 10.1, "mean": 9.41}, "373 K": {"along a": 12.0, "along c": 13.1, "mean": 12.3}, "673 K": {"along a": 22.9, "along c": 24.0, "mean": 23.3}}, "at_295_K": {"mean_free_path_nm": {"along a": 19.8, "along c": 17.2}, "current_weighted_mean_free_path_nm": {"along a": 21.0, "along c": 17.6}}, "on_the_0_K_Fermi_surface": {"electron_phonon_coupling": 0.161, "transport_coupling": {"along a": 0.181, "along c": 0.164}, "log_mean_phonon_meV": 23.2, "squared_plasma_energy_eV2": {"along a": 21.3, "along c": 16.8}}}, "RPBE": {"resistivity_uohm_cm": {"295 K": {"along a": 10.3, "along c": 11.9, "mean": 10.8}, "373 K": {"along a": 13.6, "along c": 15.6, "mean": 14.2}, "673 K": {"along a": 25.9, "along c": 28.5, "mean": 26.7}}, "at_295_K": {"mean_free_path_nm": {"along a": 18.2, "along c": 16.0}, "current_weighted_mean_free_path_nm": {"along a": 19.3, "along c": 16.3}}, "on_the_0_K_Fermi_surface": {"electron_phonon_coupling": 0.172, "transport_coupling": {"along a": 0.19, "along c": 0.173}, "log_mean_phonon_meV": 21.8, "squared_plasma_energy_eV2": {"along a": 19.9, "along c": 15.4}}}}, "mean_resistivity_at_295_K": {"range_across_methods_as_percent_of_their_mean": 14.0, "over_copper's_in_the_same_functional": {"r²SCAN": 5.83, "PBEsol": 5.8, "RPBE": 5.8}}, "convergence_in_r²SCAN_at_295_K": {"meshes": {"electrons": [20, 20, 20], "phonons": [4, 4, 4], "scattering": [16, 16, 16]}, "compared_with": "only a scattering mesh of half the divisions", "largest_change_of_the_resistivity_along_an_axis_percent": -0.5}, "run_times": ["r²SCAN relaxation of the crystal, with a search for lower electronic states, in the DFT code (5 atoms): 158 s on 32 vCPUs (AMD EPYC).", "PBEsol relaxation of the crystal, with a search for lower electronic states, in the DFT code (5 atoms): 116 s on 32 vCPUs (AMD EPYC).", "RPBE relaxation of the crystal, with a search for lower electronic states, in the DFT code (5 atoms): 167 s on 32 vCPUs (AMD EPYC).", "r²SCAN phonons and phonon-limited resistivity, in the DFT code, 2 runs (5 atoms): 877 to 889 s each on 32 vCPUs (AMD EPYC).", "PBEsol phonons and phonon-limited resistivity, in the DFT code, 2 runs (5 atoms): 443 to 758 s each on 32 vCPUs (AMD EPYC).", "RPBE phonons and phonon-limited resistivity, in the DFT code, 2 runs (5 atoms): 543 to 546 s each on 32 vCPUs (AMD EPYC)."]}